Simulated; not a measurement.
{"formula": "PbTiO3", "space_group": "P4mm", "property": "a dopant's or impurity's charge states, levels and formation energy", "of": {"defect": "Ag on Ti's site"}, "series": ["Guests on Ti's site in PbTiO3 (P4mm)", "Ag on Ti's site in different crystals"], "results": {"r²SCAN": {"method": {"name": "r²SCAN supercell at one k-point, searched from several starting structures in PBEsol, corrected for its size, and set against HSE06's band edges", "program": "VASP 6.6.1 for the supercells and the alignment of the band edges, and our DFT code for the host's permittivities, gap in HSE06 and competing phases, with our own scripts for the search, the relaxations and the size correction", "known_error": "As it's run here, against 33 measured levels of 4d and 5d metals on a site (21 in Si or Ge), this method was 0.18 eV off on average, or 14% of the gap (35% at worst), and mostly too high, where guessing mid-gap is 26% off. Any that it didn't find in the gap (5) count as at its edge. That passed our mark. The tests of the method as it's run here weren't blind: the calculation, and our rules for which values count, were refined after results on those cases had been seen, though nothing was fitted to them. Formation energies were checked only for 8 interstitial 3d metals in Si, and were 0.43 eV (16%) from measured ones on average, and mostly too low.", "formation_energies": "They are VASP's, and aren't shifted to our DFT code's, since no repeat in that code gave one. Only one of the host's elements is set by our DFT code's formation energy of the host. VASP's PAW files here are lighter, and on 247 binary compounds such files' formation energies differed from our DFT code's by 2% on average, but by up to 0.6 eV an ion in oxides."}, "values": {"stable_charges": null, "transition_levels": null, "formation_energy_with_fermi_level_at_valence_band_top_eV": null, "formation_energy_with_fermi_level_in_mid_gap_eV": null}}, "HSE06": {"method": {"name": "HSE06 supercell at one k-point, with the atoms relaxed from where r²SCAN left them after a search in PBEsol, and also from where the other hybrid did, and corrected for its size", "program": "Our DFT code, after the semilocal runs in VASP 6.6.1, with our own scripts for the search, the relaxations and the size correction", "known_error": "As it's run here, against 33 measured levels of 4d and 5d metals on a site (21 in Si or Ge), this method was 0.12 eV off on average, or 10% of the gap (32% at worst), and mostly too high, where guessing mid-gap is 26% off. Any that it didn't find in the gap (6) count as at its edge. That passed our mark. The tests of the method as it's run here weren't blind: the calculation, and our rules for which values count, were refined after results on those cases had been seen, though nothing was fitted to them."}, "values": {"stable_charges": null, "transition_levels": null}}, "DD-RSH-CAM": {"method": {"name": "DD-RSH-CAM supercell at one k-point, with the atoms relaxed from where r²SCAN left them after a search in PBEsol, and also from where the other hybrid did, and corrected for its size", "program": "Our DFT code, after the semilocal runs in VASP 6.6.1, with our own scripts for the search, the relaxations and the size correction", "known_error": "As it's run here, against 31 measured levels of 4d and 5d metals on a site (21 in Si or Ge), this method was 0.17 eV off on average, or 13% of the gap (32% at worst), and mostly too high, where guessing mid-gap is 25% off. Any that it didn't find in the gap (6) count as at its edge. That passed our mark. It gave no value for 2 more. The tests of the method as it's run here weren't blind: the calculation, and our rules for which values count, were refined after results on those cases had been seen, though nothing was fitted to them."}, "values": {"stable_charges": null, "transition_levels": null}}}, "explaining_quantities": {"about": "These are for the first supercell, and the charges that came out stable, except those whose energy is only an estimate. Each functional relaxes from the last one's structure, and stops once it's predicted to gain under 8 meV more (16 in r²SCAN, after its first step), so distances may be a few hundredths of an Å off its own minimum, or still the last one's. One k-point can split bonds that should be equal, by as much as 6% for a soft centre in a narrow gap, and so a splitting of that size doesn't show a real distortion. A guest's move off its site may be false too. Orbitals are Kohn–Sham ones at the supercell's one k-point, which misses the band edges, and count from that functional's own valence-band top with no correction for the cell's charge, so they aren't transition levels. The nearest atoms needn't all be bonded.", "host_band_edges_on_r²SCAN's_structure_with_the_mean_potentials_aligned": {"r²SCAN": {"valence_band_top_eV": 0.0, "conduction_band_bottom_eV": 2.14}, "HSE06": {"valence_band_top_eV": -0.37, "conduction_band_bottom_eV": 2.69}}, "r²SCAN": {"moments_and_shares": "within VASP's atomic spheres", "nearest_atoms_of_the_replaced_atom_Å": {"O": [1.76, 1.97, 1.97, 1.97, 1.97]}, "by_charge": {"+1": {"is_settled": false, "nearest_atoms_Å": {"O": [2.01, 2.01, 2.01, 2.02, 2.46]}, "guest_off_its_site_Å": 0.2, "largest_move_of_a_host_atom_Å": 0.82, "the_cell's_moment_μB": 0, "highest_filled_orbital": {"eV": -0.53, "percent_on_the_guest": 5}, "lowest_empty_orbital": {"eV": 0.52, "percent_on_the_guest": 39}}, "-1": {"is_settled": false, "no_atom_moved_in_this_functional": true, "nearest_atoms_Å": {"O": [2.01, 2.01, 2.01, 2.01, 2.5]}, "guest_off_its_site_Å": 0.17, "largest_move_of_a_host_atom_Å": 0.57, "the_cell's_moment_μB": 0, "highest_filled_orbital": {"eV": -0.47, "percent_on_the_guest": 3}, "lowest_empty_orbital": {"eV": 0.44, "percent_on_the_guest": 39}}, "-2": {"is_settled": false, "no_atom_moved_in_this_functional": true, "nearest_atoms_Å": {"O": [2.12, 2.12, 2.13, 2.13, 2.34]}, "guest_off_its_site_Å": 0.01, "largest_move_of_a_host_atom_Å": 0.58, "the_cell's_moment_μB": 1, "moment_on_the_guest_μB": 0.45, "highest_filled_orbital": {"eV": -0.11, "percent_on_the_guest": 36}, "lowest_empty_orbital": {"eV": 0.77, "percent_on_the_guest": 48}}, "-3": {"is_settled": false, "nearest_atoms_Å": {"O": [2.16, 2.29, 2.31, 2.32, 2.33]}, "guest_off_its_site_Å": 0.34, "largest_move_of_a_host_atom_Å": 0.74, "the_cell's_moment_μB": 0, "highest_filled_orbital": {"eV": 0.13, "percent_on_the_guest": 55}, "lowest_empty_orbital": {"eV": 2.28, "percent_on_the_guest": 0}}}}, "HSE06": {"moments_and_shares": "Hirshfeld's and Voronoi's, in our DFT code", "nearest_atoms_of_the_replaced_atom_Å": {"O": [1.72, 1.98, 1.98, 1.98, 1.98]}, "by_charge": {"+3": {"is_settled": false, "nearest_atoms_Å": {"O": [1.95, 1.97, 2.01, 2.02, 2.45]}, "guest_off_its_site_Å": 0.28, "largest_move_of_a_host_atom_Å": 1.43, "the_cell's_moment_μB": 0, "highest_filled_orbital": {"eV": -0.56, "percent_on_the_guest": 1}, "lowest_empty_orbital": {"eV": 1.36, "percent_on_the_guest": 34}}, "+1": {"is_settled": false, "nearest_atoms_Å": {"O": [1.99, 1.99, 2.0, 2.0, 2.49]}, "guest_off_its_site_Å": 0.24, "largest_move_of_a_host_atom_Å": 0.89, "the_cell's_moment_μB": 0, "highest_filled_orbital": {"eV": -0.58, "percent_on_the_guest": 1}, "lowest_empty_orbital": {"eV": 1.38, "percent_on_the_guest": 38}}, "-1": {"is_settled": false, "nearest_atoms_Å": {"O": [1.98, 1.99, 1.99, 1.99, 2.55]}, "guest_off_its_site_Å": 0.21, "largest_move_of_a_host_atom_Å": 0.61, "the_cell's_moment_μB": 0, "highest_filled_orbital": {"eV": -0.54, "percent_on_the_guest": 0}, "lowest_empty_orbital": {"eV": 1.31, "percent_on_the_guest": 38}}, "-2": {"is_settled": false, "nearest_atoms_Å": {"O": [2.13, 2.13, 2.13, 2.14, 2.36]}, "guest_off_its_site_Å": 0.03, "largest_move_of_a_host_atom_Å": 0.62, "the_cell's_moment_μB": 1, "moment_on_the_guest_μB": 0.51, "highest_filled_orbital": {"eV": -0.54, "percent_on_the_guest": 1}, "lowest_empty_orbital": {"eV": 1.56, "percent_on_the_guest": 48}}, "-3": {"is_settled": false, "nearest_atoms_Å": {"O": [2.16, 2.32, 2.34, 2.34, 2.35]}, "guest_off_its_site_Å": 0.34, "largest_move_of_a_host_atom_Å": 0.78, "the_cell's_moment_μB": 0, "highest_filled_orbital": {"eV": -0.26, "percent_on_the_guest": 32}, "lowest_empty_orbital": {"eV": 3.26, "percent_on_the_guest": 0}}}}, "DD-RSH-CAM": {"moments_and_shares": "Hirshfeld's and Voronoi's, in our DFT code", "nearest_atoms_of_the_replaced_atom_Å": {"O": [1.71, 1.98, 1.98, 1.98, 1.98]}, "by_charge": {"+3": {"is_settled": false, "nearest_atoms_Å": {"O": [1.94, 1.96, 2.01, 2.02, 2.44]}, "guest_off_its_site_Å": 0.27, "largest_move_of_a_host_atom_Å": 1.44, "the_cell's_moment_μB": 0, "highest_filled_orbital": {"eV": -0.56, "percent_on_the_guest": 0}, "lowest_empty_orbital": {"eV": 1.82, "percent_on_the_guest": 36}}, "-1": {"is_settled": false, "nearest_atoms_Å": {"O": [2.12, 2.12, 2.12, 2.13, 2.35]}, "guest_off_its_site_Å": 0.09, "largest_move_of_a_host_atom_Å": 0.56, "the_cell's_moment_μB": 2, "moment_on_the_guest_μB": 0.56, "highest_filled_orbital": {"eV": -0.54, "percent_on_the_guest": 0}, "lowest_empty_orbital": {"eV": 2.08, "percent_on_the_guest": 3}}, "-2": {"is_settled": false, "nearest_atoms_Å": {"O": [2.13, 2.13, 2.14, 2.14, 2.38]}, "guest_off_its_site_Å": 0.04, "largest_move_of_a_host_atom_Å": 0.64, "the_cell's_moment_μB": 1, "moment_on_the_guest_μB": 0.55, "highest_filled_orbital": {"eV": -0.54, "percent_on_the_guest": 0}, "lowest_empty_orbital": {"eV": 2.21, "percent_on_the_guest": 52}}, "-3": {"is_settled": false, "nearest_atoms_Å": {"O": [2.17, 2.32, 2.34, 2.34, 2.35]}, "guest_off_its_site_Å": 0.32, "largest_move_of_a_host_atom_Å": 0.78, "the_cell's_moment_μB": 0, "highest_filled_orbital": {"eV": -0.48}, "lowest_empty_orbital": {"eV": 3.98, "percent_on_the_guest": 0}}}}}, "structure": {"host": {"relaxed_in": "r²SCAN", "relaxed_by": "our DFT code", "cell": {"a": 3.842, "c": 4.483}, "sites": [["Pb", "1a", 0, 0, 0], ["Ti", "1b", 0.5, 0.5, 0.4515], ["O", "1b", 0.5, 0.5, 0.8398], ["O", "2c", 0.5, 0, 0.3487]], "starting_structure": "a measured one from the Crystallography Open Database"}, "defect_in_r²SCAN": {"supercell_vectors_Å": [[7.685, -3.842, 4.483], [3.842, 7.685, -4.483], [-3.842, 7.685, 4.483]], "the_16_nearest_atoms_from_the_guest_by_charge_Å": {"+1, not settled": [["O", 0.01, -1.99, -0.3], ["O", -1.99, 0.02, -0.28], ["O", 1.97, -0.02, -0.4], ["O", -0.02, 1.98, -0.4], ["O", 0.49, 0.48, 2.36], ["O", 0.04, 0.01, -2.61], ["Pb", -1.95, -1.92, -1.83], ["Pb", 1.93, -1.94, -1.84], ["Pb", -1.98, 1.91, -1.81], ["Pb", 1.9, 1.9, -1.98], ["Pb", -1.74, 1.86, 2.65], ["Pb", 1.83, -1.8, 2.71], ["Ti", 3.8, 0.05, 0.21], ["Pb", -1.94, -1.96, 2.63], ["Ti", 0.04, 3.81, 0.19], ["Ti", 0.01, -3.89, 0.18]], "-1, not settled": [["O", 1.98, 0.0, -0.31], ["O", 0.0, 1.98, -0.32], ["O", 0.0, -1.98, -0.33], ["O", -1.98, 0.0, -0.34], ["O", -0.01, -0.02, 2.5], ["O", 0.02, 0.0, -2.68], ["Pb", 1.92, -1.93, -1.88], ["Pb", -1.92, 1.93, -1.89], ["Pb", 1.92, 1.94, -1.88], ["Pb", -1.93, -1.94, -1.91], ["Pb", -1.8, -1.81, 2.63], ["Pb", -1.81, 1.83, 2.63], ["Pb", 1.83, -1.82, 2.64], ["Pb", 1.84, 1.83, 2.63], ["Ti", -3.86, 0.01, 0.16], ["Ti", 3.87, 0.0, 0.16]], "-2, not settled": [["O", -2.05, -0.01, -0.55], ["O", 2.06, 0.0, -0.5], ["O", 0.0, -2.06, -0.53], ["O", 0.0, 2.06, -0.52], ["O", 0.0, -0.02, 2.34], ["O", 0.03, 0.01, -2.84], ["Pb", 1.9, -1.9, -2.01], ["Pb", -1.89, 1.9, -2.02], ["Pb", 1.9, 1.92, -2.01], ["Pb", -1.9, -1.91, -2.05], ["Pb", -1.8, -1.82, 2.46], ["Pb", -1.82, 1.84, 2.46], ["Pb", 1.85, -1.83, 2.47], ["Pb", 1.85, 1.83, 2.47], ["Ti", -3.86, 0.01, -0.02], ["Ti", 3.88, 0.0, 0.0]], "-3, not settled": [["O", 0.06, 0.0, 2.16], ["O", -2.07, 0.01, -1.0], ["O", 0.03, -2.09, -0.98], ["O", 2.12, 0.02, -0.93], ["O", 0.04, 2.12, -0.96], ["O", 0.07, 0.04, -3.18], ["Pb", -1.8, -1.86, 2.13], ["Pb", -1.81, 1.86, 2.12], ["Pb", 1.87, 1.83, 2.16], ["Pb", 1.88, -1.86, 2.14], ["Pb", -1.82, 1.88, -2.37], ["Pb", 1.89, -1.84, -2.34], ["Pb", -1.83, -1.86, -2.38], ["Pb", 1.89, 1.88, -2.35], ["Ti", -3.82, 0.02, -0.38], ["Ti", 0.05, -3.85, -0.38]]}}}, "notes": {"on all the methods": ["Charges from +3 to −3 were calculated, in a supercell of 60 atoms whose images lie 9.7 Å apart. There, at one mean-value k-point, away from Γ, VASP relaxed 33 defect structures with PBEsol, and then, with r²SCAN, the best at each charge that the defect held. A relaxation stops, often at its first step in the second functional, once it is predicted to gain under 4 meV more in the first or 8 meV in the second (16 after its first step), and that gain is counted. One that runs out of steps may have up to 50 meV left. The size correction (after Kumagai and Oba) uses a static permittivity of 17 to 52 by axis.", "Only the nearest neighbours are listed, so longer bonds may be left out.", "Every value leaves out spin–orbit coupling, which in r²SCAN narrows the host's gap by 0.02 eV (1%).", "The host was relaxed with its symmetry kept. On a coarser k-mesh that both codes took, VASP's gap with the supercell's PAW files differs from our DFT code's in HSE06 by −0.065 eV (−2.1%), and in DD-RSH-CAM by −0.062 eV (−1.7%). The conduction-band bottom is set by our DFT code's gap, so depths below it from VASP's cells would change by as much against VASP's own.", "DD-RSH-CAM's share of exact exchange comes from the electronic permittivity in r²SCAN, and wasn't made self-consistent. Fitted to the screening in the random-phase approximation on r²SCAN's bands, its inverse range is 1.40 Å⁻¹.", "The search can miss a lower structure. In the quickest 59 settled defects of a random sample, twelve further random starting structures at each charge that they held lowered the least energy at some Fermi level by over 0.1 eV in 8, in r²SCAN's first supercell, and by up to 1.3 eV (26% of that gap). This record's search had no such random structures.", "To scale any error here, 0.1 eV is 3.3% of this crystal's gap in HSE06. The tests and other runs of ours that the methods' notes cite mostly used earlier builds of the programs."], "on r²SCAN": ["The band edges are HSE06's, by our DFT code, 3.1 eV apart, with the top placed by VASP. Aligned by the mean electrostatic potential, HSE06's valence-band top lies 0.37 eV below r²SCAN's, and its conduction-band bottom 0.55 eV above r²SCAN's, whose gap is 2.14 eV with the supercell's settings. Unless it is said below, a deep level stays put while those edges move, so its depth changes by that edge's shift.", "The defect's levels aren't settled, since at a charge of +3 a rearrangement reached the far half of the cell. Started from the same rearrangement, the perfect supercell gains nothing that matters in PBEsol, so the rearrangement is the defect's own, and reaches too far for this cell.", "The study goes on without counting those runs of the defect, so none of the numbers below is settled. As the Fermi level rises through the gap, the defect's charge goes from +1 to −1, then −2, then −3. (+1/−1) isn't settled: at a charge of 0, its hole might trap itself in so polar a crystal, and no distortion that would trap it was calculated. Whatever that state's energy, the charges +1 and −1 cross 0.24 eV above the valence-band top and 2.82 eV below the conduction-band bottom, so the acceptor level is at least that deep. The charge of +1 may not be stable at all, since the state at a charge of 0 may lie lower. (−1/−2) lies 0.64 eV above the valence-band top and 2.42 eV below the conduction-band bottom. (−2/−3) lies 1.02 eV above the valence-band top and 2.03 eV below the conduction-band bottom.", "At a charge of −3, it has 5 O at 2.16 to 2.33 Å, where Ti had 5 O at 1.74 to 1.98 Å, and lies 0.3 Å off the site, and one O atom has moved 0.7 Å away from the defect's site. At a charge of −2, with one unpaired electron and 45% of the atoms' spin on one Ag, it has 5 O at 2.12 to 2.34 Å, where Ti had 5 O at 1.74 to 1.98 Å. At a charge of −1, it has 4 O at 2.01 Å, where Ti had 5 O at 1.74 to 1.98 Å (of which 1 O is now 2.50 Å away). At a charge of +1, it has 4 O at 2.01 Å, where Ti had 5 O at 1.74 to 1.98 Å (of which 1 O is now 2.46 Å away), and one O atom has moved 0.8 Å away from the defect's site.", "Formation energy, not settled: 0.76 eV with the Fermi level in mid-gap (3.20 eV at the valence-band top and −3.83 eV at the conduction-band bottom), under the conditions of growth that favour the defect most, with chemical potentials, counted from the elements at 0 K, of 0.00 eV for Ag and −8.05 eV for Ti, in equilibrium with elemental Ag, O₂ gas at 1000 K and 1 bar and solid PbO from the Materials Project. Where the energy is below zero, the defect would form until it had moved the Fermi level.", "At a charge of −2 the defect can capture an electron from the conduction-band bottom, which frees 2.03 eV. Its luminescence isn't settled, since its levels aren't, so these numbers are only for information. The atoms then move, by 4.4 amu^½ Å in mass-weighted distance, and give 1.01 eV to phonons, so the emission peaks at 1.02 eV. Of that relaxation, 0.28 eV is the correction for the cell's size, mostly for the ions' polarisation beyond it. The motion and its forces are only those within the cell. By the forces that set off that motion, the phonons' mean energy is 57 meV, and so the Huang–Rhys factor is 18. That makes the band 0.57 eV wide at half its height in the cold, and 0.63 eV at 300 K. The two states' parabolas cross 0.26 eV up, which is the classical barrier to capture without light. Any error in HSE06's gap passes into these energies.", "At a charge of +3 at least one starting structure didn't settle, or moved atoms too far out for this cell, and is left out. Where Ag has a partly filled d or f shell, its levels are less sure, since r²SCAN misplaces such a shell.", "These further numbers aren't settled. Another state at a charge of +3 isn't counted, since a rearrangement reached the far half of the cell. If it is counted, then by r²SCAN's own states, at +3, +2, +1, 0, −1, −2 and −3, (0/−1) lies 0.27 eV inside the valence band, and (+3/+1) lies 0.07 eV above the valence-band top. A carrier in a wide orbital is counted from its band edge there, and moves with it from r²SCAN to HSE06. The energy of so spread a hole depends on the cell. At its one k-point, the perfect crystal's highest filled level lies 0.51 eV below the valence-band top.", "The chemical potentials rest on energies at 0 K in r²SCAN, by our DFT code, of the elements, the host and any competing phases, each relaxed within its symmetry and searched for lower magnetic states in small cells. Those phases were picked from lists of known and predicted crystals by earlier calculations and learned potentials' estimates, so one may have been missed. Unmeasured cells that seem to be only the host with a little of the guest weren't counted."], "on HSE06": ["The defect's levels aren't settled, since at a charge of +3 a rearrangement reached the far half of the cell. Started from the same rearrangement, the perfect supercell gains nothing that matters in PBEsol, so the rearrangement is the defect's own, and reaches too far for this cell. The study goes on without counting those runs of the defect, so none of the numbers below is settled.", "Our DFT code then relaxed the perfect cell and 14 of the defect's structures in HSE06, on the same lattice. The perfect cell's atoms moved by up to 0.04 Å, which gained 0.22 eV, and the defect's structures were given the same moves beforehand. The valence-band top and the gap of 3.12 eV are HSE06's by our DFT code for the crystal's own cell, whose atoms were relaxed likewise, but on a k-mesh and with its symmetry kept. That widened the gap by 0.06 eV.", "At each structure's end our DFT code searched for a lower electronic state, with the net spin free. The atoms were held in that search, so it can miss a state that is lower only once they have moved. For the states that count it found none more than 0.03 eV lower.", "At a charge of +2 the defect was also relaxed from the structure and spin that it has in DD-RSH-CAM, which gave the state that counts, whose gain on relaxing is from there. At a charge of 0 the defect was also relaxed from the structure and spin that it has in DD-RSH-CAM, which gave no clearly lower state that it holds tightly. At a charge of −1 the defect was also relaxed from the structure and spin that it has in DD-RSH-CAM, which gave no clearly lower state that it holds tightly.", "As the Fermi level rises through the gap, the defect's charge goes from +3 to +1, then −1, then −2, then −3. (+3/+1) lies 0.09 eV above the valence-band top and 3.03 eV below the conduction-band bottom. It takes more than one electron at once (negative U), and there the charge +2 lies 0.36 eV higher. (+1/−1) lies 0.28 eV above the valence-band top and 2.83 eV below the conduction-band bottom. It takes more than one electron at once (negative U), and there the charge 0 lies 0.18 eV higher. (−1/−2) lies 0.37 eV above the valence-band top and 2.75 eV below the conduction-band bottom. (−2/−3) lies 0.82 eV above the valence-band top and 2.30 eV below the conduction-band bottom.", "Counting from the valence-band top, the study from r²SCAN's energies, in HSE06's gap of 3.06 eV on r²SCAN's structure, has (+1/−1) unsettled at 0.24 eV; (−1/−2) at 0.64 eV; (−2/−3) at 1.02 eV.", "At a charge of −3, it has 5 O at 2.16 to 2.35 Å, where Ti had 5 O at 1.70 to 1.98 Å, and lies 0.3 Å off the site, and one O atom has moved 0.8 Å away from the defect's site. At a charge of −2, with one unpaired electron and 50% of the atoms' spin on one Ag, it has 5 O at 2.13 to 2.36 Å, where Ti had 5 O at 1.70 to 1.98 Å. At a charge of −1, it has 4 O at 1.99 Å, where Ti had 5 O at 1.70 to 1.98 Å (of which 1 O is now 2.55 Å away). At a charge of +1, it has 4 O at 1.99 Å, where Ti had 5 O at 1.70 to 1.98 Å (of which 1 O is now 2.49 Å away), and one O atom has moved 0.9 Å away from the defect's site. At a charge of +3, it has 4 O at 1.95 to 2.02 Å, where Ti had 5 O at 1.70 to 1.98 Å (of which 1 O is now 2.45 Å away), and lies 0.3 Å off the site, and one O atom has moved 1.4 Å off its site, and two O have formed a bond of 1.38 Å.", "The defect's own relaxation in HSE06 gained 0.07 eV at +3, 0.05 eV at +2, 0.10 eV at +1, 0.03 eV at 0, 0.04 eV at −1, 0.03 eV at −2 and 0.05 eV at −3.", "At a charge of −2 the defect can capture an electron from the conduction-band bottom, which frees 2.30 eV. Its luminescence isn't settled, since its levels aren't, so these numbers are only for information. The atoms then move, by 4.7 amu^½ Å in mass-weighted distance, and give 1.20 eV to phonons, so the emission peaks at 1.10 eV. Of that relaxation, 0.31 eV is the correction for the cell's size, mostly for the ions' polarisation beyond it. The motion and its forces are only those within the cell. By the forces that set off that motion, the phonons' mean energy is 62 meV, and so the Huang–Rhys factor is 19. That makes the band 0.64 eV wide at half its height in the cold, and 0.70 eV at 300 K. The two states' parabolas cross 0.25 eV up, which is the classical barrier to capture without light. Any error in HSE06's gap passes into these energies.", "At a charge of +3 at least one starting structure didn't settle, or moved atoms too far out for this cell, and is left out. Where Ag has a partly filled d or f shell, its levels are less sure, since its starting structures and spins come from semilocal functionals, and a hybrid too can misplace such a shell. That near the valence-band top, and at so high a charge, (+3/+1) may not lie in the gap at all, given the error of the correction for the cell's size.", "These further numbers aren't settled. Another state at a charge of +3 isn't counted, since a rearrangement reached the far half of the cell before the hybrid's own relaxation. If it is counted, then by HSE06's own states, at +3, +2, +1, 0, −1, −2 and −3, the uncounted state at a charge of +3 misses being stable by 0.08 eV."], "on DD-RSH-CAM": ["The defect's levels aren't settled, since at a charge of +3 a rearrangement reached the far half of the cell. Started from the same rearrangement, the perfect supercell gains nothing that matters in PBEsol, so the rearrangement is the defect's own, and reaches too far for this cell. The study goes on without counting those runs of the defect, so none of the numbers below is settled.", "Our DFT code then relaxed the perfect cell and 13 of the defect's structures in DD-RSH-CAM, on the same lattice. The perfect cell's atoms moved by up to 0.05 Å, which gained 0.43 eV, and the defect's structures were given the same moves beforehand. The valence-band top and the gap of 3.86 eV are DD-RSH-CAM's by our DFT code for the crystal's own cell, whose atoms were relaxed likewise, but on a k-mesh and with its symmetry kept. That widened the gap by 0.10 eV. DD-RSH-CAM's share of exact exchange falls from 100% at short range to 17% at long range, which is the inverse of the crystal's electronic permittivity, and is half way between at 0.3 Å. Where a band edge is made of d levels whose shell isn't full, DD-RSH-CAM's gap can be far too wide: by 1 to 3 eV in the monoxides from MnO to NiO (Liu et al., 2020, J. Phys.: Condens. Matter 32, 015502). In our tests it is 0.7 eV too wide in TiO₂, whose shell is empty, and in LiCoO₂, whose cobalt has no moment, it is 6.5 eV where HSE06 gives 4.2.", "At each structure's end our DFT code searched for a lower electronic state, with the net spin free. The atoms were held in that search, so it can miss a state that is lower only once they have moved. For the states that count it found none more than 0.03 eV lower.", "At a charge of +2 the defect was also relaxed from the structure and spin that it has in HSE06, which gave no clearly lower state that it holds tightly. At a charge of 0 the defect was also relaxed from the structure and spin that it has in HSE06, which gave no clearly lower state that it holds tightly.", "As the Fermi level rises through the gap, the defect's charge goes from +3 to −1, then −2, then −3. (+3/−1) lies 0.37 eV above the valence-band top and 3.49 eV below the conduction-band bottom. It takes more than one electron at once (negative U), and there the charge +2 lies 0.24 eV higher, +1 lies 0.04 eV higher and 0 lies 0.17 eV higher. (−1/−2) lies 0.64 eV above the valence-band top and 3.22 eV below the conduction-band bottom. (−2/−3) lies 0.91 eV above the valence-band top and 2.95 eV below the conduction-band bottom.", "Counting from the valence-band top, the study from r²SCAN's energies, in HSE06's gap of 3.1 eV, has (+1/−1) unsettled at 0.24 eV; (−1/−2) at 0.64 eV; (−2/−3) at 1.02 eV. That puts (−1/−2) 2.42 eV and (−2/−3) 2.03 eV below HSE06's conduction-band bottom.", "At a charge of −3, it has 5 O at 2.17 to 2.35 Å, where Ti had 5 O at 1.69 to 1.98 Å, and lies 0.3 Å off the site, and one O atom has moved 0.8 Å away from the defect's site. At a charge of −2, with one unpaired electron and 52% of the atoms' spin on one Ag, it has 5 O at 2.13 to 2.38 Å, where Ti had 5 O at 1.69 to 1.98 Å. At a charge of −1, with two unpaired electrons and 67% of the atoms' spin on one O and one Ag, it has 5 O at 2.12 to 2.35 Å, where Ti had 5 O at 1.69 to 1.98 Å. At a charge of +3, it has 4 O at 1.94 to 2.02 Å, where Ti had 5 O at 1.69 to 1.98 Å (of which 1 O is now 2.44 Å away), and lies 0.3 Å off the site, and one O atom has moved 1.4 Å off its site, and two O have formed a bond of 1.37 Å.", "The defect's own relaxation in DD-RSH-CAM gained 0.13 eV at +3, 0.36 eV at +2, 0.16 eV at +1, 0.13 eV at 0, 0.28 eV at −1, 0.07 eV at −2 and 0.12 eV at −3.", "At a charge of −2 the defect can capture an electron from the conduction-band bottom, which frees 2.95 eV. Its luminescence isn't settled, since its levels aren't, so these numbers are only for information. The atoms then move, by 4.7 amu^½ Å in mass-weighted distance, and give 1.28 eV to phonons, so the emission peaks at 1.66 eV. Of that relaxation, 0.30 eV is the correction for the cell's size, mostly for the ions' polarisation beyond it. The motion and its forces are only those within the cell. By the forces that set off that motion, the phonons' mean energy is 64 meV, and so the Huang–Rhys factor is 20. That makes the band 0.68 eV wide at half its height in the cold, and 0.73 eV at 300 K. The two states' parabolas cross 0.54 eV up, which is the classical barrier to capture without light. Any error in DD-RSH-CAM's gap passes into these energies.", "At a charge of +3 at least one starting structure didn't settle, or moved atoms too far out for this cell, and is left out. Where Ag has a partly filled d or f shell, its levels are less sure, since its starting structures and spins come from semilocal functionals, and a hybrid too can misplace such a shell.", "These further numbers aren't settled. Another state at a charge of +3 isn't counted, since a rearrangement reached the far half of the cell before the hybrid's own relaxation. If it is counted, then by DD-RSH-CAM's own states, at +3, +2, +1, 0, −1, −2 and −3, the uncounted state at a charge of +3 misses being stable by 0.09 eV."]}, "run_times": ["HSE06 single point, with a search for lower states, in our DFT code, 2 runs (60 atoms): 146 to 396 s each on 8 vCPUs (AMD EPYC).", "HSE06 relaxation, with a search for lower states, in our DFT code, 15 runs (60 atoms): 192 to 2,672 s each on 8 vCPUs (AMD EPYC, Intel Xeon).", "HSE06 band edges of the host in our DFT code (5 atoms): 8 s on 16 vCPUs (AMD EPYC).", "HSE06 relaxation of the host's own cell in our DFT code (5 atoms): 46 s on 8 vCPUs (Intel Xeon).", "HSE06 band edges of the host in our DFT code (5 atoms): 23 s on 8 vCPUs (Intel Xeon).", "DD-RSH-CAM single point, with a search for lower states, in our DFT code, 2 runs (60 atoms): 244 to 433 s each on 8 vCPUs (AMD EPYC, Intel Xeon).", "DD-RSH-CAM relaxation, with a search for lower states, in our DFT code, 14 runs (60 atoms): 430 to 6,418 s each on 8 vCPUs (AMD EPYC, Intel Xeon).", "DD-RSH-CAM band edges of the host in our DFT code (5 atoms): 13 s on 16 vCPUs (AMD EPYC).", "DD-RSH-CAM relaxation of the host's own cell in our DFT code (5 atoms): 74 s on 8 vCPUs (Intel Xeon).", "DD-RSH-CAM band edges of the host in our DFT code (5 atoms): 29 s on 8 vCPUs (AMD EPYC)."]}